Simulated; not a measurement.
{"formula": "Th2S5", "space_group": "Pbcn", "property": "point defect", "of": {"defect": "interstitial H"}, "method": {"name": "HSE06 supercell at one k-point, with the atoms held where r²SCAN left them after a search in PBEsol, and corrected for its size", "program": "VASP 6.6.1, with our DFT code for the band gap and the permittivities, and pydefect 0.10.1 for the correction", "known_error": "Hydrogen's levels were 0.09 eV from measured ones on average in eight semiconductors."}, "notes": ["Charges from +1 to −1 were calculated, in a supercell of 56 atoms whose images lie 10.8 Å apart. There, at one mean-value k-point, away from Γ, VASP relaxed twelve defect structures with PBEsol, and then, with r²SCAN, the best at each charge that the defect held. A relaxation stops, often at its first step in the second functional, once it is predicted to gain under 4 meV more in the first or 8 meV in the second, and that gain is counted. One that runs out of steps may have up to 50 meV left. The size correction (after Kumagai and Oba) uses a static permittivity of 18 to 33 by axis.", "Only its likeliest places were calculated, so a lower one may have been missed. Only the nearest neighbours are listed, so longer bonds may be left out.", "The remaining notes are on the crystal's structure and ground state.", "The gap in r²SCAN is typically 20 to 30% too narrow, by our tests."], "caution": "Some of these results are doubtful; see the notes after them.", "structure": {"cell": {"a": 7.646, "b": 10.226, "c": 7.686}, "sites": [["Th", "8d", 0.2325, 0.1461, 0.0203], ["S", "4c", 0, 0.7517, 0.25], ["S", "8d", 0.0978, 0.3986, 0.1506], ["S", "8d", 0.1381, 0.1082, 0.389]], "relaxed_in": "r²SCAN", "starting_structure": "a calculated one from the Materials Project"}, "values": {"host_band_gap_eV": 2.74, "stable_charges": [1, -1], "transition_levels": [{"charges": "+1/-1", "above_valence_band_eV": 1.97, "below_conduction_band_eV": 0.76}]}, "ground_state": {"method": "r²SCAN", "program": "our DFT code", "energy_above_hull_meV_per_atom": 0, "magnetic_order": "none"}, "notes_on_the_results": {"notes": ["VASP then ran HSE06 on four of the defect's structures and on the perfect cell, with the atoms held. Those are the states that were stable in r²SCAN or might become so, and the hybrid hasn't tested any other charge. The valence-band top is the perfect cell's highest level, moved by r²SCAN's step from its k-point to the true top, and the gap of 2.7 eV is HSE06's by our DFT code. These values leave out spin–orbit coupling, which widens the ground state's gap by 0.02 eV.", "As the Fermi level rises through the gap, the defect's charge goes from +1 to −1. (+1/−1) lies 1.97 eV above the valence-band top and 0.76 eV below the conduction-band bottom. It takes more than one electron at once (negative U), and there the charge 0 lies 0.59 eV higher.", "Counting from the valence-band top, the study from r²SCAN's energies, in the same gap, has (+1/−1) at 1.90 eV.", "At a charge of +1, it has 1 S at 1.37 Å. At a charge of −1, it has 2 Th at 2.23 to 2.32 Å and 5 S at 2.30 to 2.70 Å.", "Much of the conduction-band bottom lies on Th, whose 5f levels r²SCAN misplaces, so the defect's levels are less sure than usual.", "HSE06 often makes so wide a gap too narrow, by a few tenths of an eV or, in the widest, by over 2 eV, so levels may lie further from one edge or both than is given, and one just inside the true gap may be missed."]}, "run_times": {"this_property": ["Our DFT code, r²SCAN single point (28 atoms, 3×3×3 k-mesh): 25 s on 4 vCPUs (Intel Xeon).", "Our DFT code, HSE06 single point with band energies (28 atoms, 3×3×3 k-mesh, bands at 5 k-points): 3.5 min on 32 vCPUs (AMD EPYC).", "Our DFT code, r²SCAN single point with band energies (28 atoms, 32 k-points, bands at 4 k-points): 40 s on 4 vCPUs (Intel Xeon).", "Our DFT code, r²SCAN DFPT Γ-point phonons, permittivity and Born charges with their ground state (28 atoms, 36 k-points, 100-point k-mesh for the density and further k-points of its own for the field's response): 7.6 min on 16 vCPUs (Intel Xeon).", "pydefect, finite-size charge corrections, 19 runs: 2 to 3 s each on 4 vCPUs, summing to 42 s.", "Its runs, timed or not, include those on the perfect crystal, and the semilocal search for the defect's structures."]}}